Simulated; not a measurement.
{"title": "A matched pair for the selective deposition of Ru: Ru(chd)(CO)₃, with BuSH as the inhibitor, on TiN(100) and on SiO₂", "precursor": "Ru(chd)(CO)₃ [tricarbonyl(1,3-cyclohexadiene)ruthenium]", "inhibitor": "BuSH [butanethiol]", "co-reactant": "H₂ [hydrogen]", "series": ["Selective deposition: each precursor, after BuSH [butanethiol], on two surfaces. The first is bare TiN(100), and the second is amorphous SiO₂ with 4.1 OH per nm²", "Selective deposition: Ru(chd)(CO)₃ [tricarbonyl(1,3-cyclohexadiene)ruthenium], after each inhibitor, on two surfaces. The first is bare TiN(100), and the second is amorphous SiO₂ with 4.1 OH per nm²"], "method": "Plane-wave PAW DFT, on periodic slabs. Learned potentials quenched any glass and proposed the poses and paths, and r²SCAN+rVV10 refined the lowest, so it gives the structures, bond lengths and charges. The other functionals' energies are single points on those structures, with hybrids only where the slab has a gap. A lower pose or path may exist, and only a few sorts of first reaction were searched. On a layer those were up to three sorts at what is left of the surface, and one attack on the inhibitor.", "known_errors": "Such calculations failed our test of whether they predict a measured selectivity. A kinetic rule, which we fixed beforehand, turned their energies into a call of growth on one surface, on the other, or with no selectivity. It was right for 22 of 50 published cases (44%), where always saying “no selectivity” is right for 25. Of the 25 selective cases it got 6 and had 3 backwards, and it called 9 of the other 25 selective. Where all the functionals agreed it was right for 19 of 38. On 24 further cases it got 11, as does that same guess. This tests the slabs, the energies and that rule together, and says nothing of any one energy's accuracy. The simpler comparisons of rates that are given here weren't tested themselves, and neither they nor the methods' agreement should be read as a forecast of whether or where a film grows. Each surface is one small, ideal patch, which is taken to stay as it is. A rate is that of the most reactive site that was found, however scarce, so a face with few such sites can seem as reactive as one with many. Steps, grain boundaries, dirt, later reactions, the precursor's decomposition in the gas and the growth of nuclei are left out, so a ratio of first steps' rates isn't a film's selectivity. This method's transition states missed our check against measurements: r²SCAN+rVV10 put 18 of 19, mostly of small molecules on silicon and metals, lower against the gas than experiments do, and was off by 0.38 eV on average (76% of their mean size, or 3.7 decades in a rate at 250 °C), and rev-vdW-DF2 by 0.30 eV (59%). A second check judged r²SCAN+rVV10's mean errors by pass marks that we fixed beforehand. Its measurements are mostly of small molecules, and its desorptions mostly of weakly bound ones, near 200 K. The 55 free-energy barriers to desorption from metals were 22% off, mostly too high, which passes, but is no better than guessing one value for all (rev-vdW-DF2 was 30% off, mostly too low, and misses). Without Au and Ag r²SCAN+rVV10's error is 32%, which would miss. The 31 on bare oxides and graphite were 18% off, which passes (rev-vdW-DF2 was 29% off, and misses). The 20 prefactors of desorption were 1.5 decades off, mostly too high, which only just passes, but is no better than guessing one value for all. The 16 free-energy barriers to a first reaction on metals were 26% off, mostly too low, which misses (rev-vdW-DF2 was 26% off, mostly too low, and misses). The 14 free-energy barriers to a layer's decomposition on metals were 51% off, mostly too high, which misses, and is no better than guessing one value for all (rev-vdW-DF2 was 50% off, and misses). The worst was four times too high, in a perfect layer that left its fragments no free site, and 3 more layers gave no value. The 10 chances that a precursor reacts at a collision were 4.2 decades off, too high in 8, which misses, and is no better than guessing one value for all (rev-vdW-DF2 was 4.0 decades off, too high in 8, and misses). About half of those references are our estimates from the dose that saturates a face, whereas the calculation is for its best site. The 12 chances that H₂ or CH₄ reacts at a collision with a metal were 1.6 decades off, too high in 12, which passes (rev-vdW-DF2 was 1.0 decades off, too high in 10, and passes). The 43 full layers' densities were 27% off, which misses. On metals the outcome was right for 42 of 43 molecules that react on heating, and 18 of 27 that leave whole, which misses. Another 5 of its slowest cases hadn't ended. No rate was checked for a precursor of Mo, Ru or Hf, on a native oxide, or for any precursor on a layer. The SiO₂ slab isn't in its lowest form. The values here count from the slab as it was prepared, unless they say otherwise.", "definitions": "Energies are electronic ones, in eV, with no zero-point term. A binding energy, a top and a reaction energy count from the surface and the molecule apart, and are negative where they lie lower. A reaction's top is its highest saddle, or what stands in for one, and its products may lie higher still. Its barrier is that top above the whole molecule's bound state, as it's given. No barrier was searched between that state and the gas or a path's start, so the desorption barrier is taken as the binding's size. A reaction's values are those of the site where its path was followed, and its product may lie lower at another. A table of the fastest reaction's rates takes each method's own fastest at each temperature. But on a layer each reaction's way in from the gas was followed too, and gives the top where it's the harder step. A layer's loss counts from the intact layer, with any co-reactant apart. It's that of one of the better-held molecules, so a weaker one may go sooner, and the last ones later. A method that has no value for it is given r²SCAN+rVV10's in the fates. Those and the uptakes are a freshly dosed layer's, before any co-reactant. A star marks what is bound to the surface, and ·H a molecule or ligand that has taken up a hydrogen.", "rates": {"about": "Rates are by transition-state theory, from each named method's energies on r²SCAN+rVV10's structures, with a value for each temperature. The spread is the range of the methods' logarithms. rev-vdW-DF2 and optB88-vdW are close kin, so their agreement shows little. Gases are ideal, with their translation, rigid rotation, symmetry number and spin. Calculated vibrations are r²SCAN+rVV10's harmonic ones, of the whole molecule and of the surface's light atoms that it engages. A small imaginary one counts as real, and any under 50 cm⁻¹ is raised to that. Estimated vibrations come from a rule of ours, which turns a gas's rigid motions into soft vibrations and is fitted to calculated ones, so their prefactors are only typical ones. On 919 calculated states, most of them outside that fit, it misses the free energy's thermal part by 12% on average (about 13-fold in a rate at 280 °C), and by far more with bulky ligands, so it's shifted to match a like calculated state where there is one. For a bulky precursor that is bonded or reacting on an insulator's layer, that shift instead comes from fits of ours to how tightly its structure is held, made on about 4,000 calculated states. With each face left out in turn, they miss those states' thermal part by 5% on average (about threefold in a rate at 250 °C). They're less sure in the most crowded states, and at a top that is no saddle. On a conductor's layer the same fits are used, and are less sure, since they were made on insulators. They're corrected there by half of their mean miss on the clean face, for that precursor or else for others. Every site is taken to cover 0.2 nm², to match the calculated one, to ignore its neighbours and to trap each molecule that strikes it while it's empty. Desorption follows from that by detailed balance. “At once” marks a constant over kT/h, about 10¹³ s⁻¹, where this theory fails and no spread is given. A reaction's rate is how fast an unreacted site is converted for good, if that were its only reaction. A product can fall back until its by-product leaves, or until a further step uses it up, which is assumed to take a second. Only the time that a site spends unreacted is counted, so a rate can exceed that step's. A layer's group that leaves as a molecule counts as lost only once it's in the gas. An H atom that splits off an arriving molecule on a metal is assumed not to return. The rate includes the wait for a molecule, so it can't exceed the collisions, and methods that all reach that limit may still differ on the barrier. Tunnelling, other conformers and a weakly bound molecule's free gliding are left out, so the spread isn't the whole error. These are single steps on an ideal face, and not rates of growth.", "celsius": [150, 250, 350], "pressures_Pa": {"precursor": 10, "inhibitor": 100, "co-reactant": 100}}, "surfaces": {"TiN(100)": {"is": "bare TiN(100)", "work_function_eV": {"r²SCAN+rVV10": 2.79}}, "SiO₂": {"is": "amorphous SiO₂ with 4.1 OH per nm²", "note": "This is one patch of 1.5 nm² of one glass, whose sites differ from each other and from other patches'. It has strained small rings, and hollows about 5 Å deep.", "slab's_band_edges_from_the_vacuum_eV": {"r²SCAN+rVV10": {"highest_filled": -8.15, "lowest_empty": -1.93}, "HSE06-D3(BJ)": {"highest_filled": -9.09, "lowest_empty": -1.75}}}}, "precursor_on_the_clean_surfaces": {"SiO₂": {"cell": "1.45 nm², 101 atoms before the gas, 1×1 k-points and 540 eV", "whole_molecule": {"held_by": "2 hydrogen bonds between its O and the face's H", "shortest_distances_Å": {"its O to the face's H": 1.79}, "bader_charge_of_the_bound_molecule_e": 0.03, "binding_energy_eV": {"r²SCAN+rVV10": -0.96, "rev-vdW-DF2": -0.81, "optB88-vdW": -1.17, "HSE06-D3(BJ)": -1.04, "ωB97M-V": -0.96, "spread": "0.36 eV (37%)"}, "vibrations": "calculated", "desorption": {"log10_prefactor_per_second_at_250_C": 19.0, "log10_rate_constant_per_second": {"r²SCAN+rVV10": [8.9, 10.8, 12.1], "rev-vdW-DF2": [10.7, 12.3, "at once"], "optB88-vdW": [6.4, 8.8, 10.4], "HSE06-D3(BJ)": [7.9, 10.1, 11.5], "ωB97M-V": [8.9, 10.8, 12.1], "spread": [4.3, 3.5, null]}}}, "fastest_reaction_by_r²SCAN+rVV10_at_250_C": {"equation": "Ru(chd)(CO)₃ → Ru(chd)(CO)₂* + CO", "doubts": ["Some of these results are doubtful; see the notes after them."], "sort": "loss of its CO to the gas", "lengths_at_its_top_Å": {"Ru–C, parting": 3.04, "Ru–O, forming": 2.7}, "reaction_energy_with_the_by_product_in_the_gas_eV": {"r²SCAN+rVV10": 0.91, "rev-vdW-DF2": 0.96, "optB88-vdW": 0.65, "HSE06-D3(BJ)": 0.76, "ωB97M-V": 0.55, "spread": "0.41 eV (45%)"}, "the_same_with_the_product_settled_to_a_lower_form_which_the_rates_do_not_use_eV": {"r²SCAN+rVV10": 0.72, "rev-vdW-DF2": 0.78, "optB88-vdW": 0.41, "HSE06-D3(BJ)": 0.58, "ωB97M-V": 0.39, "spread": "0.39 eV (54%)"}, "desorption_barrier_of_the_by_product_eV": {"r²SCAN+rVV10": 0.13, "rev-vdW-DF2": 0.11, "optB88-vdW": 0.16, "HSE06-D3(BJ)": 0.14, "ωB97M-V": 0.12, "spread": "0.05 eV (38%)"}, "vibrations": "calculated and estimated", "log10_prefactor_per_second_at_250_C": 14.9, "notes_on_the_results": {"doubts": ["Another proposed path, which might be lower, came to nothing in DFT."]}}, "other_reactions": [{"equation": "O–H* + Ru(chd)(CO)₃ → O–Ru(CO)₃(chd·H)*", "doubts": ["Its top is the highest structure on the lowest way through all that DFT's search calculated, and may be no true saddle."], "r²SCAN+rVV10": {"reaction_energy_eV": -0.69}, "notes_on_the_results": {"doubts": ["At 250 °C its product mostly falls back."]}}]}}, "inhibitor_on_the_clean_surfaces": {"TiN(100)": {"cell": "1.16 nm², 104 atoms before the gas, 3×3 k-points and 510 eV", "whole_molecule": {"held_by": "1 bond between its S and the face's Ti", "shortest_distances_Å": {"its S to the face's Ti": 2.68}, "bader_charge_of_the_bound_molecule_e": -0.04, "binding_energy_eV": {"r²SCAN+rVV10": -1.06, "rev-vdW-DF2": -0.93, "optB88-vdW": -1.07, "spread": "0.14 eV (13%)"}, "vibrations": "calculated", "desorption": {"log10_prefactor_per_second_at_250_C": 17.6, "log10_rate_constant_per_second": {"r²SCAN+rVV10": [6.0, 8.3, 9.8], "rev-vdW-DF2": [7.6, 9.6, 10.8], "optB88-vdW": [5.9, 8.2, 9.7], "spread": [1.7, 1.4, 1.1]}}}, "fastest_reaction_by_r²SCAN+rVV10_at_250_C": {"equation": "BuSH → SBu* + H*, by S–H scission, with the H going to the face's N", "doubts": ["Some of these results are doubtful; see the notes after them."], "sort": "scission of its S–H bond at the face's N", "lengths_at_its_top_Å": {"S–H, parting": 1.55, "H–N, forming": 1.45}, "bader_charge_of_the_gas's_atoms_at_its_end_e": -0.27, "vibrations": "calculated and estimated", "log10_prefactor_per_second_at_250_C": 13.4, "notes_on_the_results": {"doubts": ["By r²SCAN+rVV10 at 250 °C its H could return within a second, so its rate holds only if that H is carried off."]}}, "other_reactions": [{"equation": "BuSH → SBu* + H*, by S–H scission, on the face's metal atoms"}, {"equation": "BuSH → SH* + C₄H₉*"}]}, "SiO₂": {"cell": "1.45 nm², 101 atoms before the gas, 1×1 k-points and 540 eV", "whole_molecule": {"held_by": "2 hydrogen bonds between its S and the face's H", "shortest_distances_Å": {"its S to the face's H": 2.17}, "bader_charge_of_the_bound_molecule_e": 0.09, "binding_energy_eV": {"r²SCAN+rVV10": -0.94, "rev-vdW-DF2": -0.9, "optB88-vdW": -1.14, "HSE06-D3(BJ)": -1.03, "ωB97M-V": -0.94, "spread": "0.24 eV (26%)"}, "vibrations": "calculated", "desorption": {"log10_prefactor_per_second_at_250_C": 17.4, "log10_rate_constant_per_second": {"r²SCAN+rVV10": [7.6, 9.5, 10.8], "rev-vdW-DF2": [8.1, 9.9, 11.1], "optB88-vdW": [5.2, 7.5, 9.1], "HSE06-D3(BJ)": [6.5, 8.6, 10.0], "ωB97M-V": [7.6, 9.5, 10.8], "spread": [2.9, 2.4, 2.0]}}}, "fastest_reaction_by_r²SCAN+rVV10_at_250_C": {"equation": "OH* + BuSH → SBu* + H₂O", "sort": "condensation of its S–H with the face's O–H group", "lengths_at_its_top_Å": {"S–H, parting": 1.68, "Si–O, parting": 1.74, "H–O, forming": 1.16, "Si–S, forming": 2.47}, "desorption_barrier_of_the_by_product_eV": {"r²SCAN+rVV10": 0.2, "rev-vdW-DF2": 0.06, "optB88-vdW": 0.13, "HSE06-D3(BJ)": 0.06, "ωB97M-V": 0.17, "spread": "0.14 eV (70%)"}, "vibrations": "calculated", "log10_prefactor_per_second_at_250_C": 11.9}, "other_reactions": [{"equation": "BuSH → SBu* + H*, by S–H scission, opening one of the face's Si–O bonds", "notes_on_the_results": {"doubts": ["At 250 °C its product mostly falls back.", "A path with a saddle 0.12 eV lower was passed over, for its poorer product or its other stages."]}}]}}, "inhibitor_layers": {"TiN(100)": {"form": "a layer of C₄H₉S from BuSH, held by S–Ti bonds (BuSH → C₄H₉S* + ½ H₂)", "doubts": ["Some of these results are doubtful; see the notes after them."], "molecules_in_the_cell": 10, "molecules_per_nm2": 5.6, "height_Å": 7.6, "bonds_to_the_face": {"S–Ti": {"for_each_molecule": 1.8, "mean_Å": 2.59}}, "share_of_the_face_hidden_from_above": 1.0, "widest_opening_from_above_Å": 0.1, "widest_opening_with_one_missing_Å": 0.3, "energy_of_adding_the_first_eV": {"r²SCAN+rVV10": -1.57, "rev-vdW-DF2": -1.33, "optB88-vdW": -1.49, "spread": "0.24 eV (15%)"}, "loss_by_heat": {"equation": "C₄H₉S* → C₄H₉* + S*", "doubts": ["Like thiolates on this face pass their alkyl to a neighbour's S, over far lower tops. No such path was calculated here, so the layer may go sooner than this.", "Some of these results are doubtful; see the notes after them."], "reaction_energy_eV": {"r²SCAN+rVV10": 2.25, "rev-vdW-DF2": 2.47, "optB88-vdW": 2.38, "spread": "0.22 eV (10%)"}, "vibrations": "calculated and estimated", "notes_on_the_results": {"doubts": ["By r²SCAN+rVV10 at 250 °C its product mostly falls back, so its rate of crossing is an upper limit on its decomposing by this path.", "A stretch of its way has no located saddle, and a higher one may lie there.", "In C₄H₉S* → C₄H₉* + S* nothing was followed to the gas. Its products lie where the path ended, which may be far above their lowest places. So the molecule may decompose nearly as fast as it crosses that top.", "The layer is crowded, in that its weakest molecule gains up to 0.6 eV less than a lone one in r²SCAN+rVV10. Any one molecule's loss can relieve that, so a fast loss may only thin the layer."]}}, "loss_by_H₂": {"equation": "C₄H₉S* + H₂ → BuSH + H* (one of its paths)", "doubts": ["Some of these results are doubtful; see the notes after them."], "vibrations": "calculated", "notes_on_the_results": {"doubts": ["A stretch of its way has no located saddle, and a higher one may lie there.", "This is of H₂'s binding. No bound state of the whole molecule was found.", "The layer is crowded, in that its weakest molecule gains up to 0.6 eV less than a lone one in r²SCAN+rVV10. Any one molecule's loss can relieve that, so a fast loss may only thin the layer."]}}, "notes_on_the_results": {"doubts": ["The program warned of the cell with 8 molecules (density in vacuum).", "The program warned of the cell with 10 molecules (density in vacuum).", "The program warned of the cell with 11 molecules (density in vacuum)."]}}, "SiO₂": {"form": "a layer of C₄H₉S from BuSH, held by S–Si bonds, in place of some of the face's OH (BuSH + OH* → C₄H₉S* + H₂O)", "molecules_in_the_cell": 5, "molecules_per_nm2": 3.4, "height_Å": 3.5, "bonds_to_the_face": {"S–Si": {"for_each_molecule": 1.0, "mean_Å": 2.11}}, "share_of_the_face_hidden_from_above": 0.94, "widest_opening_from_above_Å": 1.6, "widest_opening_with_one_missing_Å": 2.4, "face's_protons_left_in_the_cell": {"O–H": 1}, "energy_of_adding_the_first_eV": {"r²SCAN+rVV10": 0.24, "rev-vdW-DF2": 0.19, "optB88-vdW": 0.06, "HSE06-D3(BJ)": 0.06, "ωB97M-V": 0.2, "spread": "0.18 eV (75%)"}, "notes_on_the_results": {"doubts": ["By r²SCAN+rVV10 this form wouldn't be taken up in 100 s at 100 Pa and then stay for a second, between 100 and 300 °C, so the layer may not form.", "At 200 °C, with the inhibitor at 100 Pa and what it gives off at 0.1 Pa, this layer's free energy is about 1.7 eV a cell above that of the clean face, by r²SCAN+rVV10 and a lone molecule's thermal terms. So it would fill only with more of the inhibitor, or less of that gas."]}}}, "precursor_on_a_full_layer": {"TiN(100)": {"cell": "1.78 nm², with 300 atoms in the slab and its layer, 2×2 k-points and a cutoff of 540 eV", "not_searched": ["The clean face's reaction Ru(chd)(CO)₃ → C₉H₇O₃Ru* + H*, by C–H scission, with the H going to the face's N wasn't searched here.", "The clean face's reaction Ru(chd)(CO)₃ → RuC₉H₈O₃*, with new covalent bonds wasn't searched here."], "whole_molecule": {"held_by": "no bond or hydrogen bond, going by distances", "shortest_distances_Å": {"its Ru to an inhibitor's H": 3.22}, "height_of_its_Ru_above_the_undisturbed_layer's_highest_heavy_atom_Å": 3.8, "bader_charge_of_the_bound_molecule_e": 0.0, "binding_energy_eV": {"r²SCAN+rVV10": -0.42, "rev-vdW-DF2": -0.36, "optB88-vdW": -0.54, "spread": "0.18 eV (43%)"}, "vibrations": "estimated", "desorption": {"log10_rate_constant_per_second": {"r²SCAN+rVV10": ["at once", "at once", "at once"], "rev-vdW-DF2": ["at once", "at once", "at once"], "optB88-vdW": [12.9, "at once", "at once"]}}}, "notes_on_the_results": {"doubts": ["The search met a form of the layer that lies 0.61 eV below the one that it was given, and its energies count from that."]}}, "SiO₂": "It wasn't calculated, since this layer isn't shown to stay at any of these temperatures, by any of the methods."}, "precursor_on_a_layer_with_one_molecule_missing": {"TiN(100)": {"cell": "1.78 nm², with 286 atoms in the slab and its layer, 2×2 k-points and a cutoff of 540 eV", "not_searched": ["The clean face's reaction Ru(chd)(CO)₃ → C₉H₇O₃Ru* + H*, by C–H scission, with the H going to the face's N wasn't searched here.", "The clean face's reaction Ru(chd)(CO)₃ → RuC₉H₈O₃*, with new covalent bonds wasn't searched here."], "whole_molecule": {"held_by": "no bond or hydrogen bond, going by distances", "shortest_distances_Å": {"its H to an inhibitor's H": 2.14}, "height_of_its_Ru_above_the_undisturbed_layer's_highest_heavy_atom_Å": 2.2, "bader_charge_of_the_bound_molecule_e": -0.01, "binding_energy_eV": {"r²SCAN+rVV10": -0.49, "rev-vdW-DF2": -0.44, "optB88-vdW": -0.71, "spread": "0.27 eV (55%)"}, "vibrations": "estimated", "desorption": {"log10_rate_constant_per_second": {"r²SCAN+rVV10": ["at once", "at once", "at once"], "rev-vdW-DF2": ["at once", "at once", "at once"], "optB88-vdW": [10.9, 12.3, "at once"]}}}, "other_reactions": [{"equation": "[C₄H₉S]* + Ru(chd)(CO)₃ → [C₄H₉S]Ru(chd)(CO)₂* + CO, where the inhibitor's group is in square brackets", "doubts": ["Its way in between the inhibitors wasn't followed all the way from the gas, and may have a higher point.", "Its by-product was started where a simple model of dispersion holds it well, so it may bind more strongly elsewhere on the surface.", "Some of these results are doubtful; see the notes after them."], "r²SCAN+rVV10": {"reaction_energy_with_the_by_product_in_the_gas_eV": 1.11}, "notes_on_the_results": {"doubts": ["Its saddle wasn't followed down to the reactants and the products.", "The search met a form of the layer that lies 0.19 eV below the one that it was given, and its energies count from that.", "Other bonds changed too, or an inhibitor was pushed up, and the energies include that."]}}], "notes_on_the_results": {"doubts": ["The search met a form of the layer that lies 0.19 eV below the one that it was given, and its energies count from that."]}}, "SiO₂": "It wasn't calculated, since this layer isn't shown to stay at any of these temperatures, by any of the methods."}, "comparison": {"about": "These are calculated steps on ideal slabs, and no forecast of whether or where a film grows, even where the methods agree. A rule that we built on such steps called 22 of 50 published cases of selective deposition rightly (44%), where always saying “no selectivity” gets 25. What follows comes from the same states as the rates above. The precursor's uptake is how often an empty site gains it for at least a second. Where the bound molecule stays that long, every collision is assumed to count, less any that a calculated saddle before that state turns back. Otherwise it's the collisions times the chance of its likeliest reaction that leaves its central atom there. It has a range where a product can fall back or carry that atom off, or where the whole molecule, if it ignored its neighbours, would fill most sites but leaves within a second, as the further step that uses that state up takes a second or no time. Where r²SCAN+rVV10 has a by-product leave within that second, its calculated exit is the further step, and gives no range. By our own criterion the inhibitor stays where a lone molecule takes the layer's form within 100 s at 100 Pa, and then can't return to the gas within a second. A form that loses an H to a metal, or an acidic one to a bare metallic nitride's N or a metal's adsorbed O (whose hop to the metal is assumed), stays instead unless it's over 0.2 eV uphill in free energy, with that H adsorbed or gone as H₂ at 0.1 Pa, and always where we lack the H's energy. The layer is then taken to be complete, unless heat removes one of its molecules, or takes one over the top of a scission on a metal (other than a β hydrogen's), within a second, which may only thin it, and the precursor then has no rate. Nor has it where a form that wouldn't last crosses such a top, or loses one of two fragments other than H, sooner than it returns to the gas. Otherwise, where no form stays the surface is taken to be clean, though a few molecules may still break there, and where only another form does, whose layer wasn't calculated, the precursor has no rate. A layer is full by our own cut-off on what a further molecule gains, and a missing molecule's site is as it was before the inhibitor came. Further bonds, cross-links and reactions of a molecule's leftover ligands are left out, and only a few sorts of loss were searched. A form that has given off a by-product is assumed not to return, though on a hydroxylated oxide it might, by taking a neighbouring OH's proton.", "the_inhibitor's_fate": {"TiN(100)": {"note": "These leave out a possible way of decomposing, which wasn't searched.", "r²SCAN+rVV10": ["stays", "stays", "stays"], "rev-vdW-DF2": ["stays", "stays", "stays"], "optB88-vdW": ["stays", "stays", "stays"]}, "SiO₂": {"r²SCAN+rVV10": ["reacts too slowly to stay", "reacts too slowly to stay", "reacts too slowly to stay"], "rev-vdW-DF2": ["reacts too slowly to stay", "reacts too slowly to stay", "reacts too slowly to stay"], "optB88-vdW": ["reacts too slowly to stay", "reacts too slowly to stay", "reacts too slowly to stay"], "HSE06-D3(BJ)": ["reacts too slowly to stay", "reacts too slowly to stay", "reacts too slowly to stay"], "ωB97M-V": ["reacts too slowly to stay", "reacts too slowly to stay", "reacts too slowly to stay"]}}, "log10_of_the_precursor's_uptake_on_TiN(100)_over_that_on_SiO₂": {"without the inhibitor": {"r²SCAN+rVV10": ["3.9 to 11.7", "3.2 to 13.5", "2.7 to 11.9"], "rev-vdW-DF2": ["-1.4 to 12.9", "-1.1 to 12.1", "-1.0 to 9.7"], "optB88-vdW": ["-1.4 to 10.0", "-1.1 to 10.5", "-1.0 to 8.7"], "spread": [4.3, 3.7]}}, "at_250_C": {"the inhibitor": "By r²SCAN+rVV10, on TiN(100) the inhibitor stays, and on SiO₂ it reacts too slowly to stay. On TiN(100) the layer's form lasts only if the H that it loses is carried off. On TiN(100) the layer may decompose far sooner than calculated, by a scission that wasn't searched.", "without the inhibitor": "By r²SCAN+rVV10, on TiN(100) the precursor is taken up by reacting (Ru(chd)(CO)₃ → C₉H₇O₃Ru* + H*, by C–H scission, on the face's metal atoms), at about 10^2 s⁻¹, or at about 10^4 s⁻¹ if the product of another path (Ru(chd)(CO)₃ → Ru(chd)(CO)₂* + CO*), which can fall back, is used up at once. On TiN(100) part of that reaction's way has no calculated top, so the rate may be too high. On TiN(100) that holds only if the H that it loses doesn't return. On SiO₂ the precursor is taken up by reacting (Ru(chd)(CO)₃ → Ru(chd)(CO)₂* + CO), at about 10^-9 s⁻¹, or at very roughly 10^-1 s⁻¹ if the product of another path (O–H* + Ru(chd)(CO)₃ → O–Ru(CO)₃(chd·H)*), which can fall back, is used up at once. On SiO₂ that reaction may have an easier way than the one that is given, so the rate may be too low. Its calculated uptake is at least tenfold faster on TiN(100) by r²SCAN+rVV10, but left undecided between the two by rev-vdW-DF2 and optB88-vdW."}}, "run_times": {"about": "Measured hours of all the calculations that this pair draws on, most of which other records share. A card is a GPU.", "programs": ["dft", "dft", "PET-MAD-S 1.6.0", "dft-python", "simple-dftd3 1.7"], "r²SCAN+rVV10": {"core_hours": 2661.52, "card_hours": 0.89}, "rev-vdW-DF2": {"core_hours": 234.42}, "optB88-vdW": {"core_hours": 310.39}, "HSE06-D3(BJ)": {"core_hours": 0.98, "card_hours": 0.14}, "ωB97M-V": {"core_hours": 9.75, "card_hours": 0.25}, "searches, and other runs": {"core_hours": 1182.61, "card_hours": 0.26}}}